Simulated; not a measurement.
{"step": "SiH* → H* + Si*", "face": "CsCl-type RuSi(110)", "about": "Part of a network of reactions for the thermal atomic layer deposition of RuSi on itself. The slab was cut from the crystal at rev-vdW-DF2's lattice (a = 2.931 Å), and is 6.3 Å thick, with its lowest 50% of atoms held and Ru and Si outermost. In rev-vdW-DF2 it had the lowest surface energy of 8 endings of 5 low-index faces that aren't polar, each in its smallest cell, at chemical potentials midway between those of the film's equilibria with its two neighbouring solids. In rev-vdW-DF2's tests of this slab with Cl, CO and an adatom, a finer k-mesh than the energies' moved an energy of adsorption by up to 0.03 eV (1.5%), a wider cell (where the site was the same) by 0.02 eV (1.1%), and more held layers by 0.04 eV (2.2%), where the percentages are of those energies' mean size. The film is taken to be this form of the crystal, though it may grow in another, or be amorphous.", "method": "Plane-wave PAW DFT in our DFT code. rev-vdW-DF2 made the structures and vibrations, from starts that learned potentials proposed, and r²SCAN+rVV10, optB88-vdW and RPBE are single points on those structures. optB88-vdW is close kin to rev-vdW-DF2, so their agreement shows little, and RPBE has no dispersion, so it binds large fragments too weakly. A star marks what is adsorbed. Each fragment is alone in its cell on a clean face, where a film that grows is crowded and rough. Energies are electronic, with no zero-point energy unless they say so. The slab is Ru32Si32, with its lowest 32 atoms held, in a cell of 0.97 nm² by 22.5 Å, with a dipole correction. Its k-mesh is 2×2 shifted for structures and 3×3 for energies, which are extrapolated from a Gaussian smearing of 0.2 eV. Each energy had a search for lower electronic states. rev-vdW-DF2's also tested for a magnet, and the other methods have spin only where it found one. Wavenumbers are with the slab held still, so by the reduced mass the stretch of a bond to one of its atoms is too low, by up to about half where that atom is much the lighter. Reactants and products are each at their lowest found, and apart, from runs that aren't among those timed here. Atoms count as bonded within 1.22 times the sum of their covalent radii plus 0.1 Å, and hollows of different stacking aren't told apart.", "search": "The learned potential PET-MAD began 18 scans and 40 guesses with the bonds half made, and refined the lowest, which it also tried at 24 other places. Another learned potential climbed from 32 copies of the lowest tops. DFT tried 2 of the lowest paths, and a lower one may exist. Moves between sites and conformers are taken to be faster than the step. One calculator jumped between all these structures, which is the likely cause of any warning on its trajectory's energy.", "known_errors": ["Against 15 barriers of small molecules on Ru, Rh, Ir and NiAl, derived from measurements (three are those of functionals that match molecular beams, one of them RPBE), the mean absolute error was 0.41 eV (46% of the mean size) in rev-vdW-DF2, 0.50 (55%) in r²SCAN+rVV10, 0.35 (39%) in optB88-vdW and 0.16 (18%) in RPBE. On average rev-vdW-DF2 put the 7 from the gas 0.56 eV (77%) too low, the 5 splittings on the surface 0.29 eV (31%) too low and the 3 recombinations 0.28 eV (22%) too high. In rev-vdW-DF2, 29 differences between them of over 0.2 eV (0.87 on average) were 58% off, and 86% had the right sign. So rev-vdW-DF2 missed our pass mark (0.2 eV and 25%, with differences under 50% off and 85% right in sign). RPBE met it. Trends between faces are barely tested. No measured case had a halogen, a precursor or a large ligand, or was on Mo or a silicide.", "A random 162 steps were searched again on PET-MAD alone, about three times as hard and from another seed. In rev-vdW-DF2 its top was over 0.1 eV lower (about 14% of a typical barrier) in 24, and that much higher in 11. Only 10 of the lower ones were converged saddles that lead to the products, and those were at most 0.5 eV lower.", "As a test of the program alone, VASP made r²SCAN+rVV10 single points on the same structures for 1099 steps of smaller fragments without spin. Its barriers differed from our DFT code's by a mean 0.004 eV (0.6% of their mean size), and by at most 0.03."], "outcome": "The top is a saddle that was converged on DFT's forces, with a negative curvature along its mode. DFT relaxations from its two sides gave the structures before and after it. Those could stop at 0.05 eV/Å, so either may be a shelf and no true minimum.", "top_above_the_reactants_eV": {"rev-vdW-DF2": 0.42, "r²SCAN+rVV10": 0.58, "optB88-vdW": 0.46, "RPBE": 0.51, "range": "0.16 eV, 32% of their mean size (0.16 eV without RPBE)"}, "reaction_energy_eV": {"rev-vdW-DF2": 0.17, "r²SCAN+rVV10": 0.28, "optB88-vdW": 0.19, "RPBE": 0.26, "range": "0.11 eV, 49% of their mean size (0.11 eV without RPBE)", "signs": "agree"}, "rates": {"about": "By transition-state theory, at kT/h over the highest in free energy of the top and the two sides, with no tunnelling, diffusion or count of equivalent paths. Where two fragments meet, a constant is per site, and is to be multiplied by both coverages. The adsorbate's atoms vibrate harmonically on a rigid slab, with imaginary modes and those under 50 cm⁻¹ raised to that, which understates the entropy of what is loosely bound.", "°C": [200, 300, 400], "forward": {"rev-vdW-DF2_zero_point_change_to_the_top_eV": -0.08, "rev-vdW-DF2_prefactor_over_the_top_at_300_°C_per_s": "2.0e+13", "log10_rate_constant_per_s": {"rev-vdW-DF2": [9.6, 10.3, 10.8], "r²SCAN+rVV10": [8.0, 9.0, 9.7], "optB88-vdW": [9.2, 9.9, 10.5], "RPBE": [8.6, 9.5, 10.1], "range": [1.6, 1.3, 1.1], "range_without_RPBE": [1.6, 1.3, 1.1]}}, "backward": {"rev-vdW-DF2_zero_point_change_to_the_top_eV": -0.05, "rev-vdW-DF2_prefactor_over_the_top_at_300_°C_per_s": "9.5e+12", "log10_rate_constant_per_s": {"rev-vdW-DF2": [10.8, 11.2, 11.5], "r²SCAN+rVV10": [10.3, 10.8, 11.2], "optB88-vdW": [10.6, 11.0, 11.3], "RPBE": [10.8, 11.3, 11.5], "range": [0.5, 0.5, 0.3], "range_without_RPBE": [0.5, 0.4, 0.3]}}}, "in_rev-vdW-DF2": {"apart": {"SiH*": "Si to 2 Ru and 1 Si", "H*": "H to 1 Ru", "Si*": "Si to 2 Ru and 2 Si"}, "along_the_path": {"before": {"eV_against_the_top_on_the_structures_mesh": -0.14, "parting_Si1–H2_Å": 1.81, "bonded": "Si to 2 Ru and 2 Si; H to 1 Ru"}, "top": {"eV_against_the_top_on_the_structures_mesh": 0.0, "parting_Si1–H2_Å": 2.82, "bonded": "Si to 2 Ru and 2 Si; H to 1 Ru"}, "after": {"eV_against_the_top_on_the_structures_mesh": -0.21, "parting_Si1–H2_Å": 4.54, "bonded": "Si to 2 Ru and 2 Si; H to 1 Ru"}}, "at_the_top": {"bonds_to_the_slab_Å": {"Si1–Ru(s)": [2.37, 2.38], "Si1–Si(s)": [2.83, 2.84], "H2–Ru(s)": [1.72]}, "bader_charge_e": 0.35, "bader_charges_e": {"Si1": 0.51, "H2": -0.16}, "work_function_eV": {"clean": 5.14, "with_it": 5.04}, "d_band_centre_of_the_bonded_atoms_when_clean_eV": -1.33, "largest_move_of_a_slab_atom_Å": 0.18, "wavenumbers_cm-1": "202i 66 221 272 308 1482", "structure_Å": "Si1 0.00 0.00 1.82; H2 -1.60 -2.25 1.25; Si(s) -1.77 1.23 -0.03; Si(s) 1.74 -1.25 -0.03; Ru(s) -0.91 -1.27 0.02; Ru(s) 0.82 1.17 -0.07"}}, "run_times": ["a search for a fragment's poses with the learned potential PET-MAD (66 atoms): 77 s on 16 vCPUs (AMD EPYC).", "a search for a step's saddles with the learned potential PET-MAD (66 atoms): 761 s on 16 vCPUs (AMD EPYC).", "rev-vdW-DF2 search for a saddle and its ends in our DFT code, with the learned potential PET-MAD choosing the steps (66 atoms): 576 s on 16 vCPUs (AMD EPYC).", "rev-vdW-DF2 relaxation of a slab in our DFT code (64 atoms): 22 s on 16 vCPUs (AMD EPYC).", "rev-vdW-DF2 single point on a slab in our DFT code, with a search for lower electronic states, 3 runs (64 to 66 atoms): 13 to 242 s each on 16 vCPUs (AMD EPYC).", "r²SCAN+rVV10 single point on a slab in our DFT code, with a search for lower electronic states, 2 runs (64 to 66 atoms): 57 to 94 s each on 16 vCPUs (AMD EPYC).", "optB88-vdW single point on a slab in our DFT code, with a search for lower electronic states, 2 runs (64 to 66 atoms): 25 to 43 s each on 16 vCPUs (AMD EPYC).", "RPBE single point on a slab in our DFT code, with a search for lower electronic states, 2 runs (64 to 66 atoms): 15 to 30 s each on 16 vCPUs (AMD EPYC).", "searches for saddles and their ends with a learned potential, and not DFT (66 atoms): 15 s on one shared H100.", "rev-vdW-DF2 force constants of an adsorbate by finite differences in our DFT code (66 atoms): 141 s on 16 vCPUs (AMD EPYC)."]}